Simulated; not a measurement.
{"property": "migration barrier of a dopant or an impurity", "host": "SrTiO3", "host_structure": "tetragonal", "guest": "Br", "defect": "interstitial Br", "charge": -1, "unpaired_electrons": 0, "choice_of_charge": "A rough first look in r²SCAN tried the charges +1 and −1. This one was taken as the lowest of those over part of the gap. It needn't be the stable one at a given Fermi level.", "definition": "The highest point of the lowest path that was found on which the guest can travel without end in at least one direction, counted from the defect's lowest form (a form is a relaxed local minimum), at a fixed charge and spin. As for diffusion in equilibrium, the path needn't pass through that form, though a guest that starts there has to get out of it first. The guest may take a host atom's site while that atom stays beside it (within 3.3 Å for the lowest form, unless the path has a lower one, and about 4.7 Å on the way, or 0.3 Å more in the larger cell). It leaves out the energy to form the defect, and any trapping at others.", "method": "Plane-wave PAW DFT in our DFT code, on the host's r²SCAN lattice, with the supercell fixed and all atoms free. Forms were relaxed from many starts and joined by climbing-image elastic bands, in r²SCAN at 420 eV, in 80 sites with one mean-value k-point. The search then went on from its low forms and hops in 270 sites with one mean-value k-point. In all it took 260 relaxations and 212 bands in r²SCAN. r²SCAN's barrier is from single points on the deciding structures, at 520 eV with 2×2×2 k-points. HSE06's adds to each of those the change from r²SCAN to HSE06 in the 80-site cell, where both relaxed the forms and the bands. HSE06 had no search of its own. The barrier has no spin polarisation. Single points at 420 eV, with the searches' k-points, then tested the lowest form and the highest saddle against r²SCAN's triplet and, if that lay under 2.5 eV above, against a start with opposite spins. Warnings about magnetism can come from those. A charged cell has a uniform background, and no correction, which would nearly cancel in a barrier. There is no zero-point, thermal, spin–orbit or added dispersion term.", "known_errors": "Against measured barriers of interstitials, r²SCAN missed 13 in covalent semiconductors, mostly silicon, by 0.11 eV on average (at worst 0.75 too low); 5 of H, Li and He in TiO₂, SnO₂ and In₂O₃ by 0.42 eV on average (at worst 1.15 too low); and 10 loosely measured ones, most in nitrides, by 0.43 eV on average (at worst 1.15 too low). HSE06 did about as well. None was of a halogen or in HfO₂, ZrO₂ or Al₂O₃, and a measured barrier can include trapping or be along a harder direction. The search can miss a lower form or path. A second one, with other random starts and twice the effort, moved 3 of 97 barriers by over 0.1 eV. VASP, on the same structures, came within 0.02 eV of 18 r²SCAN barriers of closed-shell defects in hosts with a gap, on average, and 0.11 at worst.", "doubts": ["Some of these results are doubtful; see the notes after them."], "migration_barrier_eV": {"r2SCAN": 1.95, "HSE06": 1.85}, "r2SCAN_barrier_is_for_travel": "in all three dimensions, to within about 0.05 eV", "directions": {"about": "These are r²SCAN's as relaxed, and those by extent count from form A. Directions and planes are in the conventional cell, and stand for their equivalents, which together may span more dimensions than one path does. All but the lowest had a lighter search, and so are upper bounds.", "r2SCAN_barriers_by_extent_of_travel_eV": {"along [0 0 1]": 1.96, "in all three dimensions": 1.97}}, "path": {"about": "Structures and energies here are r²SCAN's as relaxed, before the final single points, and energies count from form A. A letter stands for all of a form's copies by symmetry, and a hop may be taken either way. Up to five of the lowest forms are listed, with those on the path. Other atoms than those named may lie well off their sites.", "forms": {"A": {"r2SCAN_energy_eV": 0.0, "is": "Br on a site of O, with a displaced O atom 4.2 Å from it. Nearest to the guest are 2 Ti at 2.44 to 2.51 Å, 8 O at 2.72 to 2.98 Å and 4 Sr at 2.89 to 2.99 Å."}, "B": {"r2SCAN_energy_eV": 0.04, "is": "Br on a site of O, with a displaced O atom 4.1 Å from it. Nearest to the guest are 2 Ti at 2.44 to 2.50 Å, 8 O at 2.71 to 2.97 Å and 4 Sr at 2.88 to 3.01 Å."}, "C": {"r2SCAN_energy_eV": 0.5, "is": "Br 0.5 Å from a site of O, with a displaced O atom 4.1 Å from it. Nearest to the guest are 2 Ti at 2.44 to 2.46 Å, 7 O at 2.66 to 2.99 Å and 2 Sr at 2.75 to 2.83 Å."}, "D": {"r2SCAN_energy_eV": 0.51, "is": "Br on a site of O, with a displaced O atom 2.9 Å from it. Nearest to the guest are 2 Ti at 2.41 to 2.42 Å, 3 Sr at 2.82 to 2.98 Å and at least 7 O at 2.90 to 2.93 Å."}, "E": {"r2SCAN_energy_eV": 0.53, "is": "Br 0.4 Å from a site of O, with a displaced O atom 4.1 Å from it. Nearest to the guest are 2 Ti at 2.43 to 2.45 Å, 7 O at 2.66 to 3.00 Å and 2 Sr at 2.75 to 2.82 Å."}, "F": {"r2SCAN_energy_eV": 0.54, "is": "Br on a site of O, with a displaced O atom 2.9 Å from it. Nearest to the guest are 2 Ti at 2.41 Å, 3 Sr at 2.82 to 2.97 Å and at least 7 O at 2.90 to 2.93 Å."}, "G": {"r2SCAN_energy_eV": 0.6, "is": "Br on a site of O, with a displaced O atom 3.1 Å from it. Nearest to the guest are 2 Ti at 2.39 to 2.43 Å, 2 Sr at 2.81 to 2.95 Å and 7 O at 2.89 to 2.96 Å."}, "H": {"r2SCAN_energy_eV": 0.61, "is": "Br 0.4 Å from a site of O, with a displaced O atom 3.2 Å from it. Nearest to the guest are 2 Ti at 2.38 to 2.43 Å, 2 Sr at 2.82 to 2.90 Å and 7 O at 2.87 to 2.97 Å."}, "I": {"r2SCAN_energy_eV": 0.61, "is": "Br on a site of O, with a displaced O atom 3.2 Å from it. Nearest to the guest are 2 Ti at 2.38 to 2.43 Å, 2 Sr at 2.82 to 2.91 Å and 7 O at 2.87 to 2.97 Å."}, "J": {"r2SCAN_energy_eV": 1.74, "is": "Br between the sites. Nearest to the guest are 3 O at 2.40 to 2.52 Å, 2 Ti at 2.44 Å, 2 Sr at 2.63 to 2.65 Å and 1 O at 2.75 Å."}, "K": {"r2SCAN_energy_eV": 1.79, "is": "Br between the sites. Nearest to the guest are 3 O at 2.41 to 2.53 Å, 2 Ti at 2.44 to 2.45 Å, 2 Sr at 2.64 Å and 1 O at 2.75 Å."}}, "hops": [{"hop": 1, "between": ["E", "F"], "largest_moves": "O by 1.3 Å", "r2SCAN_energies_along_it_eV": [0.53, 0.9, 1.33, 0.77, 0.55]}, {"hop": 2, "between": ["B", "E"], "largest_moves": "O by 1.3 Å and Br by 0.5 Å", "r2SCAN_energies_along_it_eV": [0.06, 0.08, 0.25, 1.1, 0.66, 0.52]}, {"hop": 3, "between": ["A", "B"], "largest_moves": "O by 1.6 Å and O by 1.5 Å", "r2SCAN_energies_along_it_eV": [0.0, 0.08, 0.74, 1.33, 0.55, 0.07, 0.07, 0.04]}, {"hop": 4, "between": ["A", "C"], "largest_moves": "O by 1.3 Å, O by 1.0 Å and Br by 0.6 Å", "r2SCAN_energies_along_it_eV": [0.0, 0.05, 0.05, 0.24, 1.08, 0.52]}, {"hop": 5, "between": ["J", "C"], "largest_moves": "O by 1.5 Å, O by 1.1 Å and Br by 1.0 Å", "r2SCAN_energies_along_it_eV": [1.76, 1.96, 1.51, 0.72, 0.52], "is_the_highest": true}, {"hop": 6, "between": ["J", "K"], "largest_moves": "Br by 0.7 Å", "r2SCAN_energies_along_it_eV": [1.74, 1.76, 1.77, 1.81, 1.8]}], "a_sequence_of_hops_that_repeats": [1, 2, 3, 4, 5, 6, 6, 5, 4, 3, 2, 1], "at_the_highest_saddle": "Nearest to the guest are 2 Ti at 2.46 Å, 3 O at 2.49 to 2.56 Å, 2 Sr at 2.63 to 2.68 Å and 3 O at 2.86 to 3.01 Å.", "r2SCAN_top_of_the_lowest_path_found_that_passes_through_D_as_relaxed_eV": 1.97}, "r2SCAN_as_relaxed_by_sites_in_the_supercell_eV": {"80": 1.62, "270": 1.96, "80, for the larger cell's form and saddle": 2.18}, "structures": {"about": "The cells are the host's r²SCAN ones. The atoms are those within 4.5 Å of the guest, in Å from it, as r²SCAN relaxed them. The saddle needn't lie beside the lowest form.", "space_group": "I4/mcm (140)", "conventional_cell_ang": [[5.518, 0.0, 0.0], [0.0, 5.518, 0.0], [0.0, 0.0, 7.827]], "supercell_ang": [[-16.554, 0.0, 0.0], [0.0, 16.554, 0.0], [8.277, -8.277, -11.741]], "lowest_form": ["Br 0.00 0.00 0.00", "Ti 1.62 1.83 -0.02", "Ti -1.89 -1.65 0.00", "O -1.36 -1.16 2.05", "O -1.39 -1.13 -2.05", "O -0.36 -2.85 -0.01", "Sr 1.45 -1.26 2.16", "Sr 1.45 -1.26 -2.16", "O -0.05 2.94 0.00", "O -2.95 0.01 0.02", "O 1.47 1.70 -1.94", "O 1.44 1.71 1.96", "O 2.95 0.48 0.02", "Sr -1.44 1.64 2.04", "Sr -1.43 1.64 -2.05", "O 2.49 -2.35 0.01", "O -0.07 0.30 -3.88", "O -0.08 0.29 3.90", "O -2.78 2.91 0.01", "Ti 1.34 -3.87 -0.01", "O -2.97 -2.67 -1.11", "O -2.97 -2.67 1.11", "O 2.66 3.26 0.01", "Ti -1.42 -1.18 -3.84", "Ti -1.41 -1.18 3.84", "Ti 4.14 -1.12 -0.02", "Ti 1.37 1.59 3.89", "Ti -4.13 1.57 -0.02", "Ti 1.37 1.59 -3.92"], "highest_saddle": ["Br 0.00 0.00 0.00", "Ti -1.34 -1.46 1.45", "Ti 1.54 1.41 1.30", "O -0.27 -0.37 2.45", "O 1.77 1.59 -0.90", "O -1.59 -1.77 -0.94", "Sr -1.76 1.68 -1.00", "Sr 1.75 -1.81 -0.91", "O 0.15 -0.22 -2.85", "O 2.73 -0.21 1.16", "O 0.18 2.74 1.22", "O 0.11 -2.84 1.18", "O -2.84 -0.24 1.22", "Ti 1.41 1.31 -2.67", "Ti -1.34 -1.44 -2.69", "O -0.08 2.55 -2.77", "Sr -1.45 1.47 3.17", "O 1.60 1.36 3.15", "O -2.64 0.01 -2.79", "Sr 1.57 -1.54 3.17", "O -2.66 2.58 1.15", "O 2.90 -0.08 -2.76", "O 0.01 -2.98 -2.79", "O 2.98 2.54 1.22", "O -2.65 -3.05 1.14", "O -1.80 -1.98 3.26", "O 2.91 -2.99 1.13", "O -1.35 4.08 -0.81", "Sr 1.41 4.07 -0.81", "Sr -4.07 -1.47 -0.77", "O -4.16 1.27 -0.81", "Ti -4.12 1.29 1.17", "Ti -1.34 4.11 1.16", "Sr 4.22 1.29 -0.79", "Sr -1.33 -4.22 -0.78"]}, "notes_on_the_results": {"doubts": ["r²SCAN's barrier changed by +0.34 eV from the smaller supercell to the larger, so it may not be converged in the cell's size."]}, "warnings_in_any_run_including_those_set_aside": {"cutoff_below_recommended": "The cutoff of 420 eV is below the recommended 500 eV.", "changed_orbitals": "An atom's p, d or f electrons moved to other orbitals or atoms between two SCF runs.", "neb_end_point": "The first end point is at least 0.007 eV higher than another geometry on the same side of the energy maximum, so the barrier from this end point is underestimated.", "barrier_in_doubt": "The path is highest at an end point, so it has no barrier, to the accuracy of force_tolerance.", "neb_electronic_states": "The barrier may be based on energies from two different electronic states.", "lost_moment": "An atom or the cell lost its initial magnetic moment."}, "run_times": ["a first look at one charge, with several r²SCAN relaxations side by side, in our DFT code (81 atoms): 255 s on 16 vCPUs (AMD EPYC).", "a stretch of the search, which is many r²SCAN relaxations and elastic bands, in our DFT code, 12 runs (81 to 271 atoms): 2,014 to 9,039 s each on 16 vCPUs (AMD EPYC).", "r²SCAN single point, in our DFT code, 2 runs (81 atoms): 18 to 20 s each on 16 vCPUs (AMD EPYC).", "r²SCAN single point, at the higher cutoff and on the finer mesh, in our DFT code, 7 runs (271 atoms): 350 to 414 s each on 16 vCPUs (AMD EPYC).", "relaxations in r²SCAN and then in HSE06, in our DFT code, 2 runs (81 atoms): 80 to 114 s each on 16 vCPUs (AMD EPYC).", "elastic bands in r²SCAN and then in HSE06, with their ends' relaxations, in our DFT code, 5 runs (81 atoms): 395 to 479 s each on 16 vCPUs (AMD EPYC).", "HSE06 single point, in our DFT code (81 atoms): 53 s on 16 vCPUs (AMD EPYC).", "r²SCAN single points that test a closed shell against spin-polarised states, in our DFT code (271 atoms): 893 s on 16 vCPUs (AMD EPYC).", "r²SCAN and HSE06 single points that test a closed shell against spin-polarised states, in our DFT code, 2 runs (81 atoms): 229 to 279 s each on 16 vCPUs (AMD EPYC)."]}